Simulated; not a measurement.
{"formula": "V2P", "space_group": "Pnma", "property": "relaxed structure and formation energy", "method": {"name": "r²SCAN", "program": "dft", "known_error": "On compounds other than oxides and halides in our tests, it missed measured formation enthalpies by 0.06 eV per atom and volumes by 1.6% on average. Its competing phases and elements may have used one too. Put on one zero, their energies agreed within 0.13 meV per atom in nine of ten, but about one magnetic run in fifty ended in another state."}, "notes": ["A learned potential took the relaxation's first steps, and DFT finished it. No distortion of lower symmetry was looked for, except any that an order of spins or orbitals brings, so the crystal may be unstable against one.", "The hull is built from a list of measured and predicted phases of these elements, in the same method. Most of those were relaxed by a learned potential and then loosely by DFT, which in a few left the potential's cell as it was.", "In our tests the cohesive energies of 22 transition metals missed by 0.4 eV per atom on average, and a compound carries its elements' errors in proportion.", "The states at the Fermi level are averaged over about 0.1 eV.", "A label such as V1 counts that element's sites, in the structure's order.", "The formation energy is relative to bcc V and black P (measured enthalpies usually start from red P or else from white P, which lies higher)."], "structure": {"cell": {"a": 6.128, "b": 3.264, "c": 7.526}, "sites": [["V", "4c", 0.0425, 0.25, 0.168], ["V", "4c", 0.1393, 0.25, 0.5584], ["P", "4c", 0.251, 0.25, 0.8581]], "relaxed_in": "r²SCAN", "before_relaxation": {"source": "a calculated one from the Materials Project", "space_group": "Pnma", "cell": {"a": 6.143, "b": 3.262, "c": 7.53}, "sites": [["V", "4c", 0.0415, 0.25, 0.1665], ["V", "4c", 0.1393, 0.25, 0.5583], ["P", "4c", 0.2516, 0.25, 0.8575]]}}, "values": {"formation_energy_eV_per_atom": -0.871, "energy_above_hull_meV_per_atom": 0, "cohesive_energy_eV_per_atom": 5.11, "band_gap_eV": 0.0, "states_at_fermi_level_per_eV_per_atom": 0.64, "unenhanced_sommerfeld_coefficient_mJ_per_K2_per_mol_of_atoms": 1.52, "density_g_per_cm3": 5.86, "volume_Å3_per_atom": 12.54, "magnetic_order": "none", "dimensions_of_bonding": 3, "is_polar": false, "nearest_neighbours_Å": {"V–P": 2.32}, "neighbours": {"V1": "5 P (2 at 2.44, 2 at 2.51 and 1 at 2.66 Å) and 12 V at 2.67 to 3.30 Å", "V2": "4 P (2 at 2.32, 1 at 2.36 and 1 at 2.46 Å) and 10 V at 2.52 to 3.26 Å", "P": "9 V at 2.32 to 2.66 Å"}, "lowest_mixture_of_other_formulas": [{"formula": "V12P7", "space_group": "P-6", "share_of_atoms": 0.704, "formation_energy_eV_per_atom": -0.916, "structure_is_from": "the Materials Project"}, {"formula": "V3P", "space_group": "P4_2/n", "share_of_atoms": 0.296, "formation_energy_eV_per_atom": -0.735, "structure_is_from": "the Materials Project"}], "energy_above_that_mixture_meV_per_atom": -9}, "notes_on_the_results": {"notes": ["Through its 5 P, V1 shares edges with 12 V, and corners with 16 V (V–P–V 104 to 140°). Through its 4 P, V2 shares edges with 8 V, and corners with 16 V (V–P–V 89 to 137°).", "Learned potentials relaxed some other structures of this formula and put them higher, and DFT didn't calculate them, so one may still be lower. The nearest are in space groups Pnnm and P-62m, and are estimated to lie about 25 and 35 meV per atom higher.", "The relaxed crystal is itself among the listed phases, one from the Materials Project, and the Materials Project or the COD lists a sample in its space group.", "No lower state came from starting with parallel or opposed spins."]}, "run_times": {"relaxation_and_ground_state": ["r²SCAN single point, 14 runs (12 atoms): from 14 s (216 k-points, light settings) to 80 s (216 k-points, spin-polarised, light settings) on 4 vCPUs, summing to 10 min.", "r²SCAN single point, 4 runs (spin-polarised, light settings): from 7 s (12 atoms, 216 k-points) to 26 s (24 atoms, 120 k-points) on 16 vCPUs (AMD EPYC), summing to 67 s.", "r²SCAN relaxation (12 atoms, 270 k-points, 6 steps): 10 s on 16 vCPUs (AMD EPYC).", "r²SCAN single point with band energies (12 atoms, 288 k-points, bands at 244 k-points): 12 s on 16 vCPUs (AMD EPYC).", "Together these used 64 vCPU-minutes."]}}